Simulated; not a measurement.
{"material": "amorphous W₅₈Ta₂₆Si₁₆", "family": "amorphous metals", "design": {"base": "W", "second": "Si", "second_percent": 16, "third": "Ta", "third_percent": 26, "fourth": null, "fourth_percent": 0}, "nominal_atomic_percent": {"Si": 16.0, "Ta": 26.0, "W": 58.0}, "method": "One cell of this glass, which learned potentials quenched from the melt and DFT then relaxed. One cell's values scatter about the glass's. So fast a quench leaves more disorder than a real glass has, and the composition may really crystallise or unmix. VASP then calculated the cells in r²SCAN at one k-point, without spin. A cell counts as relaxed if no force is over 0.15 eV/Å. For the moduli, our DFT code relaxed the atoms of this cell further, to a tolerance of 0.01 eV/Å, in r²SCAN at one k-point, at VASP's volume and with spin treated as in VASP. No atom moved by more than 0.02 Å. Our DFT code then relaxed the atoms again under each of six strains, at ±1%. A cell gives no moduli if an atom then moves by over 0.15 Å. One k-point is coarse for a metal, so a finer mesh could move the moduli either way. The moduli are Voigt's averages, an upper bound. Neighbours are counted within the mean of their solid-angle shells, and their means are over the atoms. The mean bond length averages each kind of bond's median. The formation energy is from the elements' crystals and molecules, whose runs had their own cutoff and k-meshes, with no correction.", "check_against_measurements": {"summary": "Against measurements on amorphous metals, this method's mean error, and its root-mean-square error in a change, were: density 3% high and 9% (31 cases); Young's modulus 9% low and 17% (58 cases, and 2 with no value). Over amorphous materials of all sorts, they were 1% high and 2% for 50 bond lengths, and 1% high and 13% for 53 coordination numbers. No formation energy or thermal conductivity was compared. Magnetisations were compared almost only for alloys rich in Fe, Co and Ni. The spins start parallel, so a dilute alloy can keep a moment here and really be no ferromagnet, as Co₄₅Y₅₅ did, with 0.12 T. Moduli for which DFT relaxed the atoms under strain, as here, weren't compared with measurements. In those that were, a learned potential proposed how the atoms shift, which relaxes them less fully, and so gives stiffer values. So this record's method is probably further below measured moduli, on average, than that comparison shows.", "properties": {"density": {"bar": "missed, with an error in a change of 9%, against a bar of 5.5% and 80% for predicting no change", "least_change_taken_as_resolved": "10%"}, "Young's modulus": {"bar": "unchecked", "least_change_taken_as_resolved": "22%"}}}, "atoms_in_the_cell": {"Si": 16, "Ta": 26, "W": 58}, "density_g_per_cm3": 16.02, "youngs_modulus_gpa": 195.676, "mean_coordination": 12.48, "mean_bond_length_angstrom": 2.873, "formation_energy_ev_per_atom": 0.142, "bulk_modulus_gpa": 242.654, "shear_modulus_gpa": 71.645, "failures": [], "structure_from_the_learned_potential": {"cubic_cell_side_angstrom": 11.792, "positions_angstrom": {"Si": [[0.606, 4.226, 9.61], [6.899, 8.681, 9.584], [3.308, 3.516, 10.031], [0.296, 3.855, 4.208], [6.546, 10.764, 11.131], [10.975, 11.449, 1.996], [8.528, 9.355, 2.826], [11.32, 1.54, 7.404], [4.994, 10.854, 4.427], [9.753, 9.847, 5.621], [2.591, 4.241, 0.847], [1.28, 0.801, 1.076], [8.41, 4.661, 8.643], [1.048, 6.319, 6.63], [8.529, 1.909, 2.733], [6.948, 6.488, 7.999]], "Ta": [[10.995, 0.33, 11.312], [10.113, 2.376, 9.449], [2.874, 0.082, 7.645], [8.021, 8.861, 7.263], [4.979, 5.619, 4.157], [5.498, 6.421, 1.524], [1.952, 9.045, 8.014], [9.534, 4.509, 3.787], [10.187, 7.03, 11.597], [0.122, 11.171, 6.126], [1.263, 10.129, 1.027], [2.688, 4.33, 5.248], [3.175, 7.358, 5.748], [7.009, 2.416, 7.971], [9.125, 10.124, 10.04], [10.133, 6.078, 6.914], [3.928, 6.012, 11.067], [7.523, 4.97, 5.669], [8.43, 11.549, 1.106], [9.122, 0.09, 7.252], [11.451, 4.876, 1.674], [3.565, 11.708, 2.417], [6.019, 9.971, 1.956], [7.905, 1.964, 5.2], [2.703, 5.656, 8.438], [0.303, 3.954, 7.107]], "W": [[7.792, 8.432, 0.435], [2.721, 10.522, 5.371], [9.498, 3.273, 6.815], [7.283, 7.027, 3.305], [4.653, 8.456, 3.807], [1.004, 0.047, 3.632], [11.783, 9.061, 10.411], [5.567, 0.543, 6.475], [0.375, 8.522, 5.723], [1.495, 1.856, 5.847], [6.844, 11.135, 8.44], [9.844, 7.135, 2.453], [3.819, 2.745, 7.508], [4.656, 7.509, 8.556], [3.328, 1.83, 0.144], [10.703, 9.066, 7.822], [9.237, 7.499, 4.966], [10.719, 1.876, 4.98], [9.123, 7.333, 9.253], [1.472, 1.868, 9.314], [6.205, 0.955, 3.401], [4.953, 1.405, 9.721], [6.067, 1.259, 0.761], [11.67, 11.37, 8.818], [6.935, 3.884, 2.875], [1.901, 2.591, 2.739], [3.694, 1.357, 4.715], [4.052, 10.936, 0.004], [5.214, 3.816, 0.123], [7.009, 6.2, 10.651], [7.477, 3.373, 10.664], [5.219, 8.451, 11.32], [0.609, 7.583, 1.5], [0.1, 6.663, 9.023], [9.294, 2.806, 0.551], [2.536, 8.429, 10.623], [5.512, 4.484, 9.235], [11.161, 9.35, 3.461], [0.305, 6.382, 4.163], [0.503, 2.936, 11.702], [4.994, 5.189, 6.838], [10.288, 9.446, 0.827], [7.255, 10.073, 4.943], [6.189, 7.492, 5.841], [5.5, 3.124, 5.24], [11.092, 2.103, 2.334], [1.15, 5.963, 11.35], [8.054, 0.878, 10.354], [1.951, 8.868, 3.538], [4.844, 9.586, 6.777], [2.018, 11.215, 10.245], [10.135, 4.758, 10.578], [4.503, 10.274, 9.306], [2.661, 6.114, 2.696], [3.463, 8.466, 1.412], [4.394, 3.231, 2.599], [9.406, 11.612, 3.945], [8.282, 5.335, 1.09]]}}, "structure_relaxed_by_dft": {"cubic_cell_side_angstrom": 11.792, "positions_angstrom": {"Si": [[0.508, 4.225, 9.51], [6.925, 8.672, 9.627], [3.342, 3.507, 9.996], [0.306, 3.799, 4.193], [6.544, 10.765, 11.148], [10.983, 11.431, 2.02], [8.539, 9.348, 2.817], [11.378, 1.558, 7.371], [4.979, 10.865, 4.391], [9.761, 9.845, 5.649], [2.584, 4.289, 0.837], [1.304, 0.8, 1.05], [8.42, 4.677, 8.665], [1.034, 6.374, 6.67], [8.587, 1.986, 2.812], [6.963, 6.511, 8.033]], "Ta": [[11.005, 0.299, 11.33], [10.154, 2.39, 9.43], [2.863, 0.111, 7.618], [8.011, 8.883, 7.302], [5.023, 5.631, 4.16], [5.537, 6.401, 1.485], [1.959, 9.072, 7.985], [9.54, 4.498, 3.858], [10.226, 7.061, 11.607], [0.127, 11.179, 6.068], [1.277, 10.088, 1.055], [2.7, 4.334, 5.245], [3.187, 7.346, 5.76], [7.043, 2.361, 8.037], [9.119, 10.146, 10.089], [10.07, 6.086, 6.93], [3.913, 6.016, 11.039], [7.466, 4.907, 5.709], [8.438, 11.608, 1.152], [9.181, 0.067, 7.314], [11.466, 4.843, 1.697], [3.596, 0.025, 2.367], [6.011, 9.927, 1.993], [7.826, 1.842, 5.257], [2.674, 5.614, 8.424], [0.195, 4.025, 6.953]], "W": [[7.811, 8.46, 0.434], [2.714, 10.515, 5.39], [9.422, 3.218, 6.851], [7.246, 7.122, 3.287], [4.632, 8.458, 3.8], [1.05, 0.079, 3.596], [0.014, 9.123, 10.369], [5.541, 0.533, 6.44], [0.318, 8.514, 5.749], [1.483, 1.924, 5.772], [6.806, 11.132, 8.445], [9.845, 7.112, 2.472], [3.84, 2.714, 7.499], [4.643, 7.502, 8.528], [3.348, 1.863, 0.123], [10.709, 9.112, 7.874], [9.199, 7.518, 4.981], [10.621, 1.859, 4.954], [9.123, 7.313, 9.28], [1.502, 1.934, 9.253], [6.245, 0.949, 3.345], [5.01, 1.357, 9.734], [6.01, 1.228, 0.705], [11.686, 11.407, 8.831], [6.93, 3.918, 2.925], [1.941, 2.635, 2.694], [3.666, 1.378, 4.656], [4.051, 10.925, 11.786], [5.211, 3.812, 0.108], [7.006, 6.168, 10.703], [7.465, 3.371, 10.664], [5.21, 8.455, 11.32], [0.615, 7.512, 1.521], [0.058, 6.689, 8.994], [9.319, 2.769, 0.534], [2.57, 8.447, 10.608], [5.539, 4.47, 9.216], [11.145, 9.322, 3.477], [0.304, 6.35, 4.226], [0.529, 2.958, 11.655], [4.966, 5.19, 6.854], [10.332, 9.415, 0.843], [7.259, 10.075, 4.901], [6.211, 7.476, 5.865], [5.482, 3.105, 5.242], [11.11, 2.084, 2.319], [1.112, 5.922, 11.279], [8.094, 0.854, 10.375], [1.941, 8.863, 3.578], [4.85, 9.554, 6.79], [2.012, 11.26, 10.261], [10.105, 4.749, 10.623], [4.471, 10.25, 9.277], [2.645, 6.102, 2.739], [3.459, 8.417, 1.408], [4.431, 3.261, 2.614], [9.397, 11.576, 3.931], [8.306, 5.302, 1.108]]}}, "run_times": ["tight r²SCAN relaxation in our DFT code, 6 runs (100 atoms): 33 to 157 s each on 16 vCPUs (AMD EPYC, Intel Xeon).", "r²SCAN relaxations in our DFT code at a strain of each sign, 16 runs (100 atoms): 58 to 199 s each on 16 vCPUs (AMD EPYC, Intel Xeon)."]}